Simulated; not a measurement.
{"formula": "Ni6AuZn5", "space_group": "P2/m", "property": "Mössbauer parameters", "of": {"nucleus": "197Au"}, "method": {"name": "r²SCAN", "program": "dft", "known_error": "Those of linear gold(I) were 11 to 38% too small, and those of square-planar gold(III) up to 1.9 mm/s off, most of all where the measured one is near zero."}, "notes": ["Spin–orbit coupling is left out, which can move the gradients at and beside Au. In our tests it moved some heavy elements' by next to nothing, and Bi's in Bi₂Se₃ by over half.", "The line was fitted to shifts from −1.47 to +2.45 mm/s, so one outside that range may be further off."], "structure": {"cell": {"a": 4.234, "b": 5.449, "c": 6.322, "beta": 98.98}, "sites": [["Ni", "2i", 0, 0.264, 0], ["Ni", "4o", 0.3179, 0.2547, 0.6559], ["Au", "1d", 0.5, 0, 0], ["Zn", "1e", 0.5, 0.5, 0], ["Zn", "2m", 0.172, 0, 0.3305], ["Zn", "2n", 0.1754, 0.5, 0.331]], "relaxed_in": "r²SCAN", "starting_structure": "a calculated one from the Alexandria database"}, "values": {"sites": {"Au": {"isomer_shift_mm_per_s": null, "quadrupole_splitting_mm_per_s": -0.37, "Vzz_1e21_V_per_m2": -3.37, "asymmetry": 0.42, "Vzz_axis": "at 47° to its shortest bond (to Ni)"}}}, "ground_state": {"method": "r²SCAN", "program": "dft", "energy_above_hull_meV_per_atom": 24, "magnetic_order": "none"}, "notes_on_the_results": {"notes": ["The parameters are for atoms at rest. Velocities are for the γ ray of 77.3 keV. The splitting has the sign of eQVzz, for the ground level's tabulated quadrupole moment Q of +547 mb (Stone, IAEA, INDC(NDS)-0833, 2021).", "At Au the isomer shift comes out as +3.19 mm/s.", "At Au, a coarser mesh of k-points changes the quadrupole splitting by 0.02 mm/s.", "By Löwdin's projections in the DFT code, Au's d orbitals hold 9.70 electrons, and dxy + dx²−y² − (dxz + dyz)/2 − dz² is +0.01, with z along the axis of Vzz. These counts move charge from anions to cations, so they compare only between sites with like neighbours, and to about 0.03 electron. A positive imbalance makes Vzz more positive, but uneven p orbitals, which aren't counted, often outweigh it.", "The isomer shift is against a source in Pt, from the density at the nucleus by a straight line that is fitted to the measured shifts of 12 sites. It misses those by nearly a fifth of their range, so the shift isn't given as a value."]}, "run_times": {"this_property": ["r²SCAN single point with electric field gradients (12 atoms, 1,350 k-points): 40 s on 16 vCPUs (Intel Xeon).", "r²SCAN single point with electric field gradients on a coarser k-mesh as a check (12 atoms, 600 k-points): 41 s on 4 vCPUs (Intel Xeon).", "r²SCAN single point (12 atoms, 600 k-points): 30 s on 16 vCPUs (AMD EPYC).", "Together these used 21 vCPU-minutes."]}}